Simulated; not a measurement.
{"formula": "Ba6RhAgAu2", "space_group": "R3", "property": "electric field gradients and quadrupole couplings", "method": {"name": "r²SCAN", "program": "dft", "known_error": "These runs use's own PAW data, which differ from the ground state's."}, "notes": ["The gradients are for atoms at rest. Vzz is the tensor's principal value of largest size. A coupling is the size of eQVzz/h, for the isotope's tabulated quadrupole moment Q (Stone, IAEA, INDC(NDS)-0833, 2021). A site's number counts its element's sites in the structure's order.", "Spin–orbit coupling is left out, which can move the gradients at and beside Au. In our tests it moved some heavy elements' by next to nothing, and Bi's in Bi₂Se₃ by over half."], "caution": "Some of these results are doubtful; see the notes after them.", "structure": {"cell": {"a": 8.056, "c": 22.748}, "sites": [["Ba", "9b", 0.0005, 0.3139, 0], ["Ba", "9b", 0.0263, 0.67, 0.8243], ["Rh", "3a", 0, 0, 0.0765], ["Ag", "3a", 0, 0, 0.5794], ["Au", "3a", 0, 0, 0.2531], ["Au", "3a", 0, 0, 0.744]], "relaxed_in": "r²SCAN", "starting_structure": "a calculated one from the Alexandria database"}, "values": {"sites": {"Ba1": {"Vzz_1e21_V_per_m2": 5.41, "asymmetry": 0.77, "isotope": "137Ba", "quadrupole_coupling_size_MHz": 30.9, "highest_NQR_line_MHz": 16.9}, "Ba2": {"Vzz_1e21_V_per_m2": 5.06, "asymmetry": 0.68, "isotope": "137Ba", "quadrupole_coupling_size_MHz": 28.9, "highest_NQR_line_MHz": 15.5}, "Rh": {"Vzz_1e21_V_per_m2": -0.23, "asymmetry": 0.0}, "Ag": {"Vzz_1e21_V_per_m2": -1.42, "asymmetry": 0.0}, "Au1": {"Vzz_1e21_V_per_m2": -0.89, "asymmetry": 0.0, "Vzz_axis": "along c", "isotope": "197Au", "quadrupole_coupling_size_MHz": 11.7, "highest_NQR_line_MHz": 5.86}, "Au2": {"Vzz_1e21_V_per_m2": -5.97, "asymmetry": 0.0, "Vzz_axis": "along c", "isotope": "197Au", "quadrupole_coupling_size_MHz": 78.9, "highest_NQR_line_MHz": 39.5}}}, "ground_state": {"method": "r²SCAN", "program": "dft", "energy_above_hull_meV_per_atom": 39, "magnetic_order": "none"}, "notes_on_the_results": {"notes": ["By Löwdin's projections in the DFT code, Au1's d orbitals hold 9.72 electrons, and dxy + dx²−y² − (dxz + dyz)/2 − dz² is +0.01, with z along the axis of Vzz; Au2's d orbitals hold 9.72 electrons, and dxy + dx²−y² − (dxz + dyz)/2 − dz² is −0.01, with z along the axis of Vzz. These counts move charge from anions to cations, so they compare only between sites with like neighbours, and to about 0.03 electron. A positive imbalance makes Vzz more positive, but uneven p orbitals, which aren't counted, often outweigh it.", "The gradient at Au1 and Au2 is less sure than the known error says. Those of linear gold(I) were 11 to 38% too small, and those of square-planar gold(III) up to 1.9 mm/s off, most of all where the measured one is near zero.", "At Ba1, Ba2, Rh and Ag, a coarser mesh of k-points may change the gradient by up to a quarter, or by 0.04 × 10²¹ V/m² where it is small."]}, "run_times": {"this_property": ["r²SCAN single point with electric field gradients (10 atoms, 10×10×10 k-mesh): 57 s on 16 vCPUs (Intel Xeon).", "r²SCAN single point with electric field gradients on a coarser k-mesh as a check (10 atoms, 448 k-points): 3.2 min on 4 vCPUs (Intel Xeon).", "r²SCAN single point (10 atoms, 6×6×6 k-mesh): 13 s on 16 vCPUs (AMD EPYC).", "Together these used 31 vCPU-minutes."]}}